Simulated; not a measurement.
{"layers_of": "N(CH3)2", "formula": "C2H6N", "series": "Only the coverage changes.", "face": "tetragonal MoSi₂(112)", "about": "Part of a network of reactions for the thermal atomic layer deposition of MoSi2 on itself. The slab was cut from the crystal at rev-vdW-DF2's lattice (a = 3.215, c = 7.867 Å), and is 8.3 Å thick, with its lowest 57% of atoms held and Si outermost. In rev-vdW-DF2 it had the lowest surface energy of 19 endings of 9 low-index faces that aren't polar, each in its smallest cell, at chemical potentials midway between those of the film's equilibria with its two neighbouring solids. In rev-vdW-DF2's tests of this slab with Cl, CO and an adatom, a finer k-mesh than the energies' moved an energy of adsorption by up to 0.02 eV (1.8%), a wider cell (where the site was the same) by 0.03 eV (2.3%), and more held layers by 0.09 eV (7.4%), where the percentages are of those energies' mean size. Its outer atoms shift off their symmetric places, in patterns that lie within 0.02 eV a cell of one another. The film is taken to be this form of the crystal, though it may grow in another, or be amorphous.", "method": "Plane-wave PAW DFT in our DFT code. rev-vdW-DF2 made the structures and vibrations, from starts that learned potentials proposed, and r²SCAN+rVV10, optB88-vdW and RPBE are single points on those structures. optB88-vdW is close kin to rev-vdW-DF2, so their agreement shows little. RPBE has no dispersion, so it binds large fragments too weakly, to the slab and to each other. A star marks what is adsorbed. Energies are electronic, with no zero-point energy unless they say so. PET-MAD ran with D3 dispersion. The slab is Mo24Si60, with its lowest 48 atoms held, in a cell of 1.24 nm² by 25 Å, with a dipole correction. Its k-mesh is 2×2 shifted for structures and 3×3 for energies, which are extrapolated from a Gaussian smearing of 0.2 eV. Each energy had a search for lower electronic states. rev-vdW-DF2's also tested for a magnet, and the other methods have spin only where it found one. Each layer is the lowest that was found with every copy whole and touching the slab, and with no atom of the slab over about 1.8 Å from its site. It has to repeat with the cell, so an order that doesn't fit is missed. Copies may not come within bonding distance, of about 1.25 single bonds, except by metal, Si or B atoms, or as bare P. Nothing here tests a layer against breaking up, or against a compound of the film.", "known_errors": ["Against 9 binding energies of H, O and small molecules on Ru, Rh and Ir, derived from measurements, the mean absolute error was 0.33 eV (29% of the mean size) in rev-vdW-DF2, 0.49 (43%) in r²SCAN+rVV10, 0.33 (29%) in optB88-vdW and 0.29 (25%) in RPBE. In rev-vdW-DF2, all of them were too strong. RPBE's error is mostly that of NH₃ and two alkanes, which it binds too weakly or not at all. In rev-vdW-DF2, 7 differences between them of over 0.2 eV (0.61 on average) were 25% off, and 100% had the right sign. So rev-vdW-DF2 missed our pass mark (0.2 eV and 25%, with differences under 50% off and 85% right in sign). Trends between faces are barely tested. No measured case had a halogen, a precursor or a large ligand, or was on Mo or a compound.", "Against the 7 densest layers seen in vacuum on Ru and Rh, the mean absolute error was 0.10 of a layer (17% of the mean size) in rev-vdW-DF2, 0.14 (23%) in r²SCAN+rVV10, 0.10 (17%) in optB88-vdW and 0.08 (14%) in RPBE. Ours end where one more molecule binds by under 30 kT, partly at assumed temperatures, and Cl's and Br's were 56% and 31% too dense in rev-vdW-DF2, though slow sticking may limit the measured ones. Against 2 measured falls of binding with coverage on Ru, the mean absolute error was 0.18 eV (41% of the mean size) in rev-vdW-DF2, 0.15 (34%) in r²SCAN+rVV10, 0.18 (40%) in optB88-vdW and 0.07 (16%) in RPBE. So rev-vdW-DF2 met our pass mark (20% in the layers, and 0.2 eV and 50% in the falls). No measured case was of a large ligand, or on Mo or a compound.", "For 42 random fragments and faces, a search twice as long from another seed differed by 0.010 eV a copy on average over 216 counts (4% of their mean change with coverage), and 0.24 at worst, where no atom of the slab had moved by over 0.8 Å. Where one had, it was 0.037 eV a copy on average over 69 counts (11% of their mean change with coverage), and 0.23 at worst.", "In 54 random cases with no spin in the narrower cells, VASP's r²SCAN+rVV10 gave the changes in a copy's mean energy with coverage within 0.011 eV of this program's on average (2.4% of their mean size), and 0.05 eV at worst."], "search": "At each count the learned potential PET-MAD began 64 to 96 relaxations, of ordered and random arrangements and of changes to the lowest. Another learned potential also ranked the lowest, with short anneals. DFT relaxed up to 5 of each count, and a lower one may exist.", "reaction": "2 CH4(g) + NH3(g) → N(CH3)2* + 2.5 H2(g)", "how_to_read": "A further copy's energy is the mean for those added since the row before. Structures have z from the clean slab's highest atom, and leave out H. Distances between copies leave out H.", "clean_face_in_rev-vdW-DF2": {"sides_Å": [[12.86, 0.0], [-3.22, 9.64]], "repeats_of_its_smallest_cell": 6, "work_function_eV": 4.58, "highest_atoms_Å": "Si 4.80 4.79 -1.60; Si 8.02 1.57 -1.60; Si 11.23 4.79 -1.60; Si 1.59 1.57 -1.60; Si 1.59 8.00 -1.60; Si 8.01 8.00 -1.60; Mo 7.24 4.02 -1.16; Mo 10.45 0.81 -1.16; Mo 0.81 4.02 -1.16; Mo 4.02 0.81 -1.16; Mo 4.02 7.24 -1.16; Mo -2.41 7.24 -1.16; Si 6.43 6.37 -0.47; Si 9.65 3.15 -0.47; Si 0.00 6.37 -0.47; Si 3.22 3.15 -0.47; Si 3.21 9.58 -0.47; Si 9.64 9.58 -0.47; Si 5.81 2.31 0.00; Si 5.81 8.74 0.00; Si -0.62 2.31 0.00; Si -0.62 8.74 0.00; Si 2.60 5.52 0.00; Si 9.03 5.52 0.00"}, "layers": [{"copies": 1, "per_nm²": 0.8, "each_further_copy_eV": {"rev-vdW-DF2": 0.63, "r²SCAN+rVV10": 0.79, "optB88-vdW": 0.54, "RPBE": 1.52, "range": "0.98 eV, 113% of their mean size (0.25 eV without RPBE)", "signs": "agree"}, "in_rev-vdW-DF2": {"copies_by_their_bonds": {"N to 1 Si": 1}, "bonds_to_the_slab_Å": {"N–Si": "1.73"}, "mean_bader_charge_e": -0.73, "work_function_eV": 4.23, "largest_move_of_a_slab_atom_Å": 0.19, "structure_Å": "C -1.54 7.94 2.69; N -0.71 8.83 1.90; C 0.04 9.78 2.70"}}, {"copies": 2, "per_nm²": 1.6, "each_further_copy_eV": {"rev-vdW-DF2": 0.62, "r²SCAN+rVV10": 0.81, "optB88-vdW": 0.51, "RPBE": 1.58, "range": "1.07 eV, 122% of their mean size (0.30 eV without RPBE)", "signs": "agree"}, "mean_of_all_copies_eV": {"rev-vdW-DF2": 0.63, "r²SCAN+rVV10": 0.8, "optB88-vdW": 0.53, "RPBE": 1.55}, "in_rev-vdW-DF2": {"copies_by_their_bonds": {"N to 1 Si": 2}, "bonds_to_the_slab_Å": {"N–Si": "1.73"}, "to_the_nearest_other_copy_Å": "4.35", "mean_bader_charge_e": -0.74, "work_function_eV": 4.01, "largest_move_of_a_slab_atom_Å": 0.22, "structure_Å": "C 12.78 3.45 2.69; N 12.10 2.45 1.90; C 11.28 1.55 2.69; C 9.59 6.62 2.69; N 8.99 5.56 1.90; C 8.20 4.63 2.69"}}, {"copies": 3, "per_nm²": 2.4, "each_further_copy_eV": {"rev-vdW-DF2": 0.77, "r²SCAN+rVV10": 0.96, "optB88-vdW": 0.64, "RPBE": 1.88, "range": "1.24 eV, 117% of their mean size (0.32 eV without RPBE)", "signs": "agree"}, "mean_of_all_copies_eV": {"rev-vdW-DF2": 0.67, "r²SCAN+rVV10": 0.85, "optB88-vdW": 0.56, "RPBE": 1.66}, "in_rev-vdW-DF2": {"copies_by_their_bonds": {"N to 1 Si": 3}, "bonds_to_the_slab_Å": {"N–Si": "1.74 to 1.75"}, "to_the_nearest_other_copy_Å": "3.47 to 4.24", "mean_bader_charge_e": -0.74, "work_function_eV": 3.9, "largest_move_of_a_slab_atom_Å": 0.21, "structure_Å": "C -1.39 7.80 2.70; N -0.68 8.78 1.90; C -0.01 9.80 2.70; C 11.69 1.17 2.67; N 12.17 2.32 1.91; C 11.80 3.59 2.53; C 2.30 4.41 2.73; N 2.61 5.56 1.90; C 3.13 6.69 2.65"}}, {"copies": 4, "per_nm²": 3.2, "each_further_copy_eV": {"rev-vdW-DF2": 0.81, "r²SCAN+rVV10": 1.01, "optB88-vdW": 0.68, "RPBE": 1.99, "range": "1.31 eV, 117% of their mean size (0.33 eV without RPBE)", "signs": "agree"}, "mean_of_all_copies_eV": {"rev-vdW-DF2": 0.71, "r²SCAN+rVV10": 0.89, "optB88-vdW": 0.59, "RPBE": 1.74}, "in_rev-vdW-DF2": {"copies_by_their_bonds": {"N to 1 Si": 4}, "bonds_to_the_slab_Å": {"N–Si": "1.74 to 1.75"}, "to_the_nearest_other_copy_Å": "3.43 to 3.46", "mean_bader_charge_e": -0.74, "work_function_eV": 3.81, "largest_move_of_a_slab_atom_Å": 0.18, "structure_Å": "C 12.14 3.65 2.60; N 12.12 2.37 1.91; C 11.45 1.33 2.67; C -0.01 9.83 2.66; N -0.55 8.72 1.90; C -0.88 7.57 2.72; C 2.65 4.31 2.70; N 2.69 5.52 1.90; C 3.20 6.67 2.63; C 8.59 6.86 2.52; N 8.83 5.57 1.90; C 8.17 4.49 2.62"}}, {"copies": 5, "per_nm²": 4.0, "each_further_copy_eV": {"rev-vdW-DF2": 1.02, "r²SCAN+rVV10": 1.19, "optB88-vdW": 0.89, "RPBE": 2.48, "range": "1.59 eV, 114% of their mean size (0.30 eV without RPBE)", "signs": "agree"}, "mean_of_all_copies_eV": {"rev-vdW-DF2": 0.77, "r²SCAN+rVV10": 0.95, "optB88-vdW": 0.65, "RPBE": 1.89}, "in_rev-vdW-DF2": {"copies_by_their_bonds": {"N to 1 Si": 5}, "bonds_to_the_slab_Å": {"N–Si": "1.74 to 1.76"}, "to_the_nearest_other_copy_Å": "3.33 to 3.42", "mean_bader_charge_e": -0.75, "work_function_eV": 3.76, "largest_move_of_a_slab_atom_Å": 0.37, "structure_Å": "C -1.41 9.76 2.69; N -0.65 8.77 1.93; C 0.04 7.81 2.77; C 11.63 3.71 2.52; N 11.93 2.42 1.91; C 11.28 1.33 2.61; C 4.75 1.69 2.64; N 5.78 2.37 1.88; C 7.10 2.15 2.44; C 3.49 6.46 2.65; N 2.66 5.54 1.90; C 2.10 4.48 2.72; C 9.52 6.72 2.66; N 8.61 5.89 1.89; C 7.44 5.49 2.64"}}, {"copies": 6, "per_nm²": 4.8, "each_further_copy_eV": {"rev-vdW-DF2": 1.36, "r²SCAN+rVV10": 1.44, "optB88-vdW": 1.23, "RPBE": 3.1, "range": "1.87 eV, 105% of their mean size (0.21 eV without RPBE)", "signs": "agree"}, "mean_of_all_copies_eV": {"rev-vdW-DF2": 0.87, "r²SCAN+rVV10": 1.03, "optB88-vdW": 0.75, "RPBE": 2.09}, "in_rev-vdW-DF2": {"copies_by_their_bonds": {"N to 1 Si": 6}, "bonds_to_the_slab_Å": {"N–Si": "1.74 to 1.76"}, "to_the_nearest_other_copy_Å": "3.19 to 3.33", "mean_bader_charge_e": -0.74, "work_function_eV": 3.73, "largest_move_of_a_slab_atom_Å": 0.18, "structure_Å": "C -1.46 9.72 2.69; N -0.65 8.80 1.92; C 0.13 7.89 2.73; C 5.26 3.64 2.45; N 5.67 2.37 1.87; C 5.07 1.27 2.59; C 11.69 3.64 2.45; N 12.10 2.37 1.87; C 11.49 1.27 2.59; C 9.80 6.51 2.66; N 8.99 5.58 1.90; C 8.27 4.65 2.75; C 3.38 6.51 2.66; N 2.57 5.58 1.90; C 1.84 4.66 2.75; C 9.78 -1.75 2.74; N 9.00 -0.84 1.92; C 8.19 0.08 2.69"}}, {"copies": 7, "per_nm²": 5.6, "mean_of_all_copies_eV": {"rev-vdW-DF2": 1.15, "r²SCAN+rVV10": 1.31, "optB88-vdW": 1.02, "RPBE": 2.49}, "in_rev-vdW-DF2": {"copies_by_their_bonds": {"N to 1 Si": 6, "N to 1 Mo and 1 Si": 1}, "bonds_to_the_slab_Å": {"N–Mo": "2.42", "N–Si": "1.75 to 1.87"}, "to_the_nearest_other_copy_Å": "2.83 to 3.32", "mean_bader_charge_e": -0.75, "work_function_eV": 3.39, "largest_move_of_a_slab_atom_Å": 1.13, "structure_Å": "C -1.30 8.10 3.71; N -1.29 7.48 2.39; C -0.95 6.07 2.54; C 5.83 8.17 2.95; N 5.58 9.12 1.89; C 5.51 10.49 2.36; C 3.09 6.59 2.75; N 2.58 5.52 1.92; C 2.25 4.35 2.70; C 4.35 -0.67 1.74; N 3.22 -0.08 0.97; C 2.69 1.05 1.78; C 11.99 0.47 2.40; N 12.12 1.85 1.94; C 12.36 2.76 3.03; C 9.10 4.10 2.68; N 8.96 5.32 1.93; C 8.61 6.45 2.77; C 5.73 2.06 3.12; N 5.66 2.86 1.92; C 5.66 4.30 2.23"}}, {"copies": 8, "per_nm²": 6.5, "mean_of_all_copies_eV": {"rev-vdW-DF2": 1.41, "r²SCAN+rVV10": 1.57, "optB88-vdW": 1.29, "RPBE": 2.89}, "in_rev-vdW-DF2": {"copies_by_their_bonds": {"N to 1 Si": 6, "N to 1 Mo and 1 Si": 2}, "bonds_to_the_slab_Å": {"N–Mo": "2.34", "N–Si": "1.76 to 1.89"}, "to_the_nearest_other_copy_Å": "2.77 to 3.09", "mean_bader_charge_e": -0.75, "work_function_eV": 3.35, "largest_move_of_a_slab_atom_Å": 1.13, "structure_Å": "C 1.24 9.05 1.69; N 0.10 9.56 0.89; C -0.47 10.66 1.71; C 7.67 9.05 1.69; N 6.53 9.56 0.89; C 5.95 10.66 1.71; C 4.48 8.45 3.55; N 5.26 7.75 2.55; C 6.19 6.88 3.23; C -1.95 8.45 3.55; N -1.17 7.75 2.55; C -0.24 6.88 3.23; C 1.88 4.03 2.59; N 2.30 5.24 1.94; C 2.84 6.15 2.91; C 8.31 4.03 2.59; N 8.73 5.24 1.94; C 9.27 6.15 2.91; C 11.65 3.95 2.16; N 12.10 2.60 1.86; C 12.45 1.84 3.04; C 5.23 3.95 2.16; N 5.67 2.60 1.86; C 6.02 1.84 3.04"}}, {"copies": 9, "per_nm²": 7.3, "mean_of_all_copies_eV": {"rev-vdW-DF2": 1.9, "r²SCAN+rVV10": 2.08, "optB88-vdW": 1.79, "RPBE": 3.46}, "in_rev-vdW-DF2": {"copies_by_their_bonds": {"N to 1 Si": 6, "N to 1 Mo and 1 Si": 3}, "bonds_to_the_slab_Å": {"N–Mo": "2.28 to 2.41", "N–Si": "1.76 to 1.89"}, "to_the_nearest_other_copy_Å": "2.73 to 2.93", "mean_bader_charge_e": -0.76, "work_function_eV": 3.18, "largest_move_of_a_slab_atom_Å": 1.29, "structure_Å": "C 4.99 3.89 2.22; N 5.46 2.54 1.94; C 5.41 1.77 3.18; C 11.16 2.92 3.04; N 11.99 2.28 2.06; C 12.90 1.44 2.79; C 10.60 -0.24 1.99; N 9.55 0.00 0.95; C 8.75 1.08 1.56; C -1.89 8.42 3.63; N -1.07 7.90 2.54; C -0.09 7.05 3.17; C 6.11 6.75 3.25; N 5.22 7.64 2.55; C 4.54 8.45 3.54; C 2.77 6.09 3.01; N 2.23 5.30 1.93; C 1.55 4.14 2.46; C 4.59 -0.57 1.62; N 3.46 -0.02 0.84; C 2.82 1.06 1.64; C 8.96 5.22 3.87; N 8.47 4.51 2.67; C 7.87 3.32 3.24; C -3.81 7.19 1.55; N -3.11 6.09 0.86; C -1.95 5.49 1.57"}}], "denser_layers": "The search stopped once further copies bound over 3.5 eV more weakly than a lone one on PET-MAD. Beyond 8 in the cell further copies bind over 3.5 eV more weakly than a lone one in rev-vdW-DF2, so those rows are forced packings. A real layer may saturate well before that, or take up more by rebuilding the face further.", "whether_the_methods_agree_on_further_copies": {"margin_eV": 0.05, "on_each_member's_sign": {"agree": 6, "disagree": 0}, "on_each_pair's_order": {"agree": 13, "disagree": 0, "too_close_to_tell": 2}}, "doubts": ["Some of these results are doubtful; see the notes after them."], "notes_on_the_results": {"doubts": ["With 7, 8, 9 in the cell, atoms of the slab move by up to 1.3 Å, which the listed structures don't show. So those energies include a lifting of atoms or a rebuilding of the face, which wasn't searched for itself. They can lie several eV a cell above the lowest, so no further copy's energy is listed between such a row and the next."]}, "run_times": ["a search for a fragment's layers with the learned potential PET-MAD (165 atoms): 3,953 s on 16 vCPUs (AMD EPYC).", "anneals by molecular dynamics, and relaxations with a learned potential, and not DFT, 9 runs (93 to 165 atoms): 98 to 123 s each on one shared H100.", "relaxations with a learned potential, and not DFT, 9 runs (93 to 165 atoms): 2 to 3 s each on one shared H100.", "rev-vdW-DF2 relaxation of a slab in our DFT code, 39 runs (84 to 165 atoms): 23 to 414 s each on 16 vCPUs (AMD EPYC).", "rev-vdW-DF2 single point on a slab in our DFT code, with a search for lower electronic states, 11 runs (84 to 165 atoms): 16 to 561 s each on 16 vCPUs (AMD EPYC).", "r²SCAN+rVV10 single point on a slab in our DFT code, with a search for lower electronic states, 10 runs (84 to 165 atoms): 92 to 307 s each on 16 vCPUs (AMD EPYC).", "optB88-vdW single point on a slab in our DFT code, with a search for lower electronic states, 10 runs (84 to 165 atoms): 29 to 98 s each on 16 vCPUs (AMD EPYC).", "RPBE single point on a slab in our DFT code, with a search for lower electronic states, 10 runs (84 to 165 atoms): 40 to 58 s each on 16 vCPUs (AMD EPYC)."]}